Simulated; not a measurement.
{"formula": "La2(CN2)NCl", "space_group": "Cmmm", "property": "spin–orbit splittings at the band edges", "method": {"name": "r²SCAN with spin–orbit coupling", "program": "dft", "known_error": "In our tests on 11 semiconductors with no atom heavier than tellurium, r²SCAN's split-off energies were typically 5% under the measured ones (in Carrier and Wei, arXiv:cond-mat/0403409), while its gaps are usually too narrow, and its spin splittings have had only one test against measurement (Sakano et al., arXiv:1205.3005)."}, "notes": ["The bands, and so the gap, were made self-consistent with spin–orbit coupling, with no atom moved.", "The crystal has an inversion, which with time reversal keeps every level twofold, so no band's spins are split.", "Coordinates of k are in the reciprocal axes of the conventional cell.", "The remaining notes are on the crystal's structure and ground state.", "The gap in r²SCAN is typically 20 to 30% too narrow, by our tests."], "structure": {"cell": {"a": 9.632, "b": 13.447, "c": 3.945}, "sites": [["La", "4g", 0.2116, 0, 0], ["La", "4j", 0, 0.3619, 0.5], ["C", "4e", 0.25, 0.25, 0], ["N", "4h", 0.3441, 0, 0.5], ["N", "8p", 0.1729, 0.3225, 0], ["Cl", "4j", 0, 0.1227, 0.5]], "relaxed_in": "r²SCAN", "starting_structure": "a measured one from the Crystallography Open Database"}, "values": {"r²SCAN_gap_without_the_coupling_eV": 2.11, "r²SCAN_gap_with_the_coupling_eV": 2.11, "valence_top_at": "zone-boundary point k = (0, 0, 0.5)", "conduction_bottom_at": "zone-boundary point k = (0, 1, 0)", "valence_spin_splitting_meV": 0, "valence_spin_splitting_coefficient_α_eV_Å": 0, "conduction_spin_splitting_meV": 0, "conduction_spin_splitting_coefficient_α_eV_Å": 0}, "ground_state": {"method": "r²SCAN", "program": "dft", "energy_above_hull_meV_per_atom": 0, "magnetic_order": "none"}, "notes_on_the_results": {"notes": ["Without the coupling, neither edge is a threefold level that lies clear of the other bands, so no split-off energy is given."]}, "run_times": {"this_property": ["r²SCAN+SOC single point with band energies (14 atoms, 40 k-points, with a search for the band edges over many further k-points): 18 s on 16 vCPUs (AMD EPYC)."]}}